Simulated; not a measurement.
{"property": "migration barrier, by several methods", "host": "LiTaO3", "host_structure": "rhombohedral", "defect": "interstitial Cu", "charge": 2, "unpaired_electrons": 1, "definition": "The highest point of the lowest path that was found on which the guest can travel without end in at least one direction, counted from the defect's lowest form (a form is a relaxed local minimum), at a fixed charge and spin. As for diffusion in equilibrium, the path needn't pass through that form, though a guest that starts there has to get out of it first. The guest may take a host atom's site while that atom stays beside it (within 3.3 Å for the lowest form, unless the path has a lower one, and about 4.7 Å on the way, or 0.3 Å more in the larger cell). It leaves out the energy to form the defect, and any trapping at others. That path is r²SCAN's, for travel within the (0 0 1) plane. A rough first look in r²SCAN tried the charges +2, +1 and 0, and set aside 0, for which it had no lowest form that held its carriers. This one was taken as the lowest of the rest over part of the gap. It needn't be the stable one at a given Fermi level.", "in_every_method": "The structures are r²SCAN's, in fixed supercells on the host's r²SCAN lattice, and the other methods' values are at those. A method shares the doubts of those that it builds on. There is no zero-point, thermal or spin–orbit term, and the two functionals have no added dispersion term. The number of unpaired electrons is held. A charged cell has a uniform background, and no correction, which would nearly cancel in a barrier.", "check_against_measurements": "The only measured barriers of interstitials in oxides were of H, Li and He in TiO₂, SnO₂ and In₂O₃. The methods agreed far better with each other than with those. The search can miss a lower form or path, which no later method would mend, and a measured barrier can include trapping or be along a harder direction.", "methods": [{"method": "r²SCAN", "program": "dft", "how": "Plane-wave PAW DFT, on the host's r²SCAN lattice, with the supercell fixed and all atoms free. Forms were relaxed from many starts and joined by climbing-image elastic bands, in r²SCAN at 420 eV, in 80 sites with one mean-value k-point. The search then went on from its low forms and hops in 250 sites with the Γ point. In all it took 126 relaxations and 81 bands in r²SCAN. r²SCAN's barrier is from single points on the deciding structures, at 520 eV with one mean-value k-point. Those runs were made earlier, and aren't among the times below.", "known_error": "It missed 5 measured barriers in oxides by 0.42 eV on average (at worst 1.16 too low).", "barrier_eV": 1.03}, {"method": "HSE06", "program": "dft", "how": "r²SCAN's value, plus the change from r²SCAN to HSE06 in self-consistent single points, in 80 sites at 520 eV with one mean-value k-point.", "known_error": "It missed 5 measured barriers in oxides by 0.44 eV on average (at worst 1.17 too low).", "barrier_eV": 1.1}, {"method": "RPA+ on r²SCAN's orbitals", "program": "dft", "how": "r²SCAN's value, plus the change from r²SCAN to exact exchange with random-phase correlation and a local short-range correction, evaluated once on r²SCAN's orbitals. That is for the whole cell of 80 sites at 500 eV, without the cores' correlation, at the one k-point (½, ½, 0).", "known_error": "It missed 5 measured barriers in oxides by 0.47 eV on average (at worst 1.16 too low). Another k-point moved its change by up to 0.24 eV in a test with a small gap, and by 0.03 or less in four others.", "barrier_eV": 1.23, "each_run_with_its_scf": ["17.9 minutes on 32 vCPUs, with 23 GiB", "18.1 minutes on 32 vCPUs, with 23 GiB"]}, {"method": "RPA+ on HSE06's orbitals", "program": "dft", "how": "HSE06's value, plus the change from HSE06 to exact exchange with random-phase correlation and a local short-range correction, evaluated once on HSE06's orbitals. That is for the whole cell of 80 sites at 500 eV, without the cores' correlation, at the one k-point (½, ½, 0).", "known_error": "It missed 5 measured barriers in oxides by 0.47 eV on average (at worst 1.16 too low). Other k-points moved its change by up to 0.05 eV in five hops in Si and Ge.", "barrier_eV": 1.24, "each_run_with_its_scf": ["25.6 minutes on 32 vCPUs, with 36 GiB", "30.1 minutes on 32 vCPUs, with 36 GiB"]}, {"method": "CCSD(T) embedded in RPA+", "program": "dft", "how": "The value in RPA+ on HSE06's orbitals, plus the change when coupled cluster with singles, doubles and perturbative triples replaces it for a region around the defect, in the same cell and at the same k-point. It keeps about 8 to 11 virtual natural orbitals for each occupied one, with an MP2 correction for more. The rest of the crystal stays in RPA+.", "known_error": "It missed 5 measured barriers in oxides by 0.46 eV on average (at worst 1.13 too low). A larger region or more virtual orbitals moved it by up to 0.03 eV in five simple closed-shell hops.", "why_null": "It wasn't run, since a region of whole shells, with all the nearest neighbours of the atoms that change, would have over about 33 occupied orbitals, the limit that was set for these machines' memory.", "barrier_eV": null}], "structures": {"about": "r²SCAN's places in the smaller cell, in Å, of the atoms near the change, at the minimum and then at the saddle, where like atoms are paired by nearness. The saddle needn't lie beside the minimum, so the arrows needn't show a single hop, and an atom's periodic image may be nearer to the guest than the place that is shown.", "unit_cell_ang": [[5.137, 0.0, 0.0], [-2.568, 4.449, 0.0], [0.0, 0.0, 13.802]], "supercell_ang": [[-5.137, 8.897, 0.0], [5.137, 8.897, 0.0], [-5.137, -2.966, -9.201]], "atoms": ["Cu 0.00 0.00 0.00 → 0.84 -0.38 1.75", "Li -2.54 1.52 -0.61 → -0.17 0.06 -0.30", "Li 2.58 -1.46 2.40 → 2.63 -1.47 3.50", "O 1.07 -1.66 0.77 → 0.85 -1.72 0.50", "O 1.68 0.23 3.06 → 1.70 0.35 3.22", "O -0.74 1.54 -1.61 → -0.60 1.45 -1.57", "O 4.52 -1.52 3.05 → 4.52 -1.53 3.07", "O 0.92 1.61 0.71 → 0.94 1.59 0.81", "O -0.86 -1.18 -1.44 → -0.96 -1.23 -1.60", "O 1.59 -3.12 3.06 → 1.60 -3.12 3.01", "O -0.60 -1.51 3.06 → -0.43 -1.38 2.93", "O -1.88 0.06 0.73 → -1.88 -0.04 0.75", "O -3.42 3.11 -1.55 → -3.45 3.15 -1.56", "Li -2.54 1.52 -2.67 → -2.50 1.45 -2.17", "O -3.48 -0.07 -1.55 → -3.57 -0.13 -1.53", "O -4.10 1.72 0.73 → -4.18 1.71 0.75", "O -1.56 2.77 0.73 → -1.53 2.79 0.75", "O 1.55 -0.13 -1.50 → 1.57 -0.17 -1.62", "O 3.24 -0.05 0.75 → 3.09 -0.02 0.77", "O 3.53 -2.75 0.72 → 3.53 -2.75 0.67", "O 3.59 -0.13 5.36 → 3.57 -0.19 5.30", "O 3.25 -2.98 5.36 → 3.19 -2.95 5.29", "O 0.96 -1.26 5.36 → 0.97 -1.26 5.34", "Ta -2.55 1.55 1.92 → -2.53 1.49 1.71", "Ta 0.01 0.05 -2.93 → 0.02 0.03 -2.96", "Ta 0.06 0.00 4.03 → -0.05 0.14 4.25", "Ta 2.61 1.47 1.70 → 2.69 1.61 1.76", "Ta 0.04 -2.95 1.72 → -0.02 -3.07 1.72", "Ta -2.60 -1.48 -0.55 → -2.56 -1.46 -0.58", "O -0.95 1.36 3.09 → -0.99 1.35 3.10", "Ta 2.60 -1.46 6.33 → 2.61 -1.46 6.37", "Ta 0.01 3.04 -0.60 → 0.04 2.97 -0.56", "Ta -5.11 2.99 -0.59 → -5.09 2.99 -0.59", "Ta 2.64 -1.49 -0.60 → 2.60 -1.45 -0.61", "Ta 2.62 -4.37 4.05 → 2.60 -4.44 3.98", "Ta 5.13 0.01 4.03 → 5.21 -0.01 4.02", "Li -2.56 4.46 0.13 → -2.50 4.47 0.14", "Ta 5.15 -2.94 1.72 → 5.11 -2.93 1.69", "Li -5.12 0.07 0.15 → -5.13 0.01 0.16", "Li 5.19 -2.94 4.73 → 5.13 -2.93 4.68", "Li 0.01 -2.94 4.72 → 0.06 -2.94 4.76", "O 4.24 -4.21 3.04 → 4.24 -4.23 3.04", "O -1.61 -2.70 0.75 → -1.65 -2.76 0.77", "Li 2.57 1.50 4.71 → 2.60 1.51 4.78", "O 4.16 1.32 3.03 → 4.20 1.33 3.01"]}, "run_times": ["r²SCAN single point, in the DFT code, 2 runs (81 atoms): 18 to 21 s each on 16 vCPUs (AMD EPYC).", "HSE06 single point, in the DFT code, 2 runs (81 atoms): 98 to 106 s each on 16 vCPUs (AMD EPYC).", "RPA+ single point on r²SCAN's orbitals, in the DFT code, 2 runs (81 atoms): 1,074 to 1,086 s each on 32 vCPUs (AMD EPYC).", "RPA+ single point on HSE06's orbitals, in the DFT code, 2 runs (81 atoms): 1,540 to 1,805 s each on 32 vCPUs (AMD EPYC)."]}